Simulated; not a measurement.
{"formula": "BiInSe3", "space_group": "Cmc2_1", "property": "effective masses", "method": {"name": "r²SCAN+rVV10 without spin–orbit coupling or phonons, as the bare bands' conductivity masses, averaged over each edge's carriers at 300 K", "program": "The DFT code and BoltzTraP2 26.3.1", "known_error": "Without spin–orbit coupling, masses in compounds of Tl, Pb, Bi, Po or At can be far off, and in our tests on two lead chalcogenides were about four times the measured ones or more."}, "notes": ["The layers lie in the ac plane.", "A carrier's mass is the harmonic mean over directions.", "The distance to the next band is the least at one k-point, among the states within 0.1 eV of the edge.", "Spin–orbit coupling on its heavy atoms can change the masses markedly.", "Coordinates of k are in the reciprocal axes of the conventional cell.", "The remaining notes are on the crystal's structure and ground state.", "Without spin–orbit coupling, the gap in r²SCAN+rVV10 of a compound of Pb, Bi or Po can be far wider than the real one, as it is in PbTe and Bi₂Te₃.", "With spin–orbit coupling a gap in r²SCAN+rVV10 is usually too narrow, so it needn't be nearer the real one than the gap without."], "caution": "The crystal's structure or ground state is in some doubt; see the notes after the results.", "values": {"electron_mass_mₑ": 0.32, "electron_masses_by_direction_mₑ": {"along a": 0.19, "along b": 0.4, "along c": 0.61}, "electron_mass_within_layers_mₑ": 0.29, "electron_density_of_states_mass_mₑ": 0.54, "effective_density_of_conduction_states_at_300_K_per_cm3": 1e+19, "conduction_bottom_at": "near k = (0, 0.45, 0)", "distance_to_the_next_conduction_band_eV": 0.29, "hole_mass_mₑ": 0.64, "hole_masses_by_direction_mₑ": {"along a": 0.43, "along c": 0.6, "along b": 1.4}, "hole_mass_within_layers_mₑ": 0.5, "hole_density_of_states_mass_mₑ": 1.5, "effective_density_of_valence_states_at_300_K_per_cm3": 4.5e+19, "valence_top_at": "near k = (0.18, 1, 0)", "distance_to_the_next_valence_band_eV": 0.0}, "structure": {"cell": {"a": 3.973, "b": 20.005, "c": 7.055}, "sites": [["Bi", "4a", 0, 0.1527, 0], ["In", "4a", 0, 0.3497, 0.0138], ["Se", "4a", 0, 0.0824, 0.3436], ["Se", "4a", 0, 0.2397, 0.6437], ["Se", "4a", 0, 0.4256, 0.3335]], "relaxed_in": "r²SCAN+rVV10", "starting_structure": "a calculated one from the Alexandria database"}, "ground_state": {"method": "r²SCAN+rVV10", "program": "dft", "energy_above_hull_meV_per_atom": 24, "magnetic_order": "none"}, "notes_on_the_results": {"notes": ["The remaining notes are on the crystal's structure and ground state.", "Another structure of this formula, one built by analogy in space group P2_1/m, lies 22 meV per atom below the crystal."]}, "run_times": {"this_property": ["r²SCAN+rVV10 single point with band energies, 6 runs (10 atoms, 36 k-points): from 16 s (bands at 51 k-points) to 28 s (bands at 320 k-points) on 16 vCPUs (AMD EPYC), summing to 2.3 min.", "r²SCAN+rVV10 single point with band energies (10 atoms, 36 k-points, bands at 1 k-point): 13 s on 4 vCPUs (AMD EPYC).", "BoltzTraP2, band interpolation and Boltzmann transport (10 atoms, 5 bands, 734 irreducible k-points): 28 s on 4 vCPUs (Intel Xeon).", "Together these used 40 vCPU-minutes."]}}